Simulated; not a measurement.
{"formula": "RbCr5Te8", "space_group": "C2/m", "property": "band gap", "method": {"name": "HSE06, without phonons or spin–orbit coupling", "program": "dft", "known_error": "In our tests HSE06 and r²SCAN disagreed on which magnets are half-metals, as on Co₂MnSi and Co₂FeSi, and we have no test of one spin's gap against measurement."}, "notes": ["HSE06 exaggerates a metal's splitting of the spins, and can make a half-metal of one that really has no such gap, or no moments.", "The calculation keeps the crystal's symmetry, so it could miss a gap that needs orbitals or charges to order, or atoms to pair.", "The remaining notes are on the crystal's structure and ground state.", "r²SCAN+rVV10 can give a metal moments that are too large, or that the real one lacks, and can choose the wrong order.", "r²SCAN's large moments on Cr made several metals' volumes over 5% too large in our tests."], "values": {"band_gap_eV": 0.0, "gap_of_one_spin_eV": 1.42}, "structure": {"cell": {"a": 20.415, "b": 3.988, "c": 9.645, "beta": 104.51}, "sites": [["Rb", "2a", 0, 0, 0], ["Cr", "2d", 0, 0.5, 0.5], ["Cr", "4i", 0.1588, 0, 0.4822], ["Cr", "4i", 0.2042, 0, 0.8319], ["Te", "4i", 0.0735, 0, 0.6587], ["Te", "4i", 0.2612, 0, 0.3427], ["Te", "4i", 0.3302, 0, 0.0077], ["Te", "4i", 0.413, 0, 0.6745]], "relaxed_in": "r²SCAN+rVV10", "starting_structure": "a calculated one from the Materials Project"}, "ground_state": {"method": "r²SCAN+rVV10", "program": "dft", "energy_above_hull_meV_per_atom": 0, "band_gap_eV": 0.0, "band_gap_with_spin_orbit_eV": 0.0, "magnetic_order": "ferromagnetic"}, "notes_on_the_results": {"notes": ["It is a half-metal in HSE06: the minority spin has a gap of 1.42 eV, with the Fermi level about 0.2 eV above the gap's lower edge.", "In r²SCAN+rVV10 it isn't a half-metal."]}, "run_times": {"this_property": ["HSE06 single point with band energies, 2 runs (14 atoms, 60 k-points, bands at 5 k-points, spin-polarised): 9.1 to 11 min each on 32 vCPUs (AMD EPYC).", "PBEsol+U single point, 6 runs (14 atoms, 10 k-points, spin-polarised): 14 to 24 s each on 4 vCPUs (AMD EPYC), summing to 2.1 min.", "PBEsol+U search for the lowest filling of the orbitals (14 atoms, 10 k-points, spin-polarised, light settings): 3.1 min on 4 vCPUs (AMD EPYC).", "Together these used 11 vCPU-hours."]}}